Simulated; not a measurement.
{"formula": "Sr2La2CuTi3O12", "space_group": "P4/mmm", "property": "relaxed structure and formation energy", "method": {"name": "r²SCAN", "program": "dft", "known_error": "On oxides and halides in our tests, it missed measured formation enthalpies by 0.07 eV per atom and volumes by 1% on average. Its competing phases and elements may have used any of our builds. Put on one zero, their energies agreed within 0.13 meV per atom in nine of ten, but about one magnetic run in fifty ended in another state."}, "notes": ["A learned potential took the relaxation's first steps, and DFT finished it. No distortion of lower symmetry was looked for, except any that an order of spins or orbitals brings, so the crystal may be unstable against one.", "The hull is built from a list of measured and predicted phases of these elements, in the same method. Most of those were relaxed by a learned potential and then loosely by DFT, which in a few left the potential's cell as it was.", "In our tests the cohesive energies of 22 transition metals missed by 0.4 eV per atom on average, and a compound carries its elements' errors in proportion.", "A label such as Ti1 counts that element's sites, in the structure's order.", "Our list of phases has no other structure of this formula, so none was compared.", "Its gap is called direct or indirect in the zone of the magnetic cell, which is twice as large as the crystal's primitive cell and folds its bands.", "r²SCAN can choose the wrong magnetic order, or give one to a crystal that really has none."], "caution": "Some of these results are doubtful; see the notes after them.", "structure": {"cell": {"a": 3.851, "c": 17.046}, "sites": [["Sr", "2g", 0, 0, 0.0994], ["La", "2g", 0, 0, 0.3737], ["Cu", "1c", 0.5, 0.5, 0], ["Ti", "1d", 0.5, 0.5, 0.5], ["Ti", "2h", 0.5, 0.5, 0.2527], ["O", "2e", 0, 0.5, 0.5], ["O", "2f", 0, 0.5, 0], ["O", "2h", 0.5, 0.5, 0.15], ["O", "2h", 0.5, 0.5, 0.3871], ["O", "4i", 0, 0.5, 0.2764]], "relaxed_in": "r²SCAN", "before_relaxation": {"source": "a calculated one from the Open Quantum Materials Database", "space_group": "P4/mmm", "cell": {"a": 3.873, "c": 16.399}, "sites": [["Sr", "2g", 0, 0, 0.1019], ["La", "2g", 0, 0, 0.3719], ["Cu", "1c", 0.5, 0.5, 0], ["Ti", "1d", 0.5, 0.5, 0.5], ["Ti", "2h", 0.5, 0.5, 0.2496], ["O", "2e", 0, 0.5, 0.5], ["O", "2f", 0, 0.5, 0], ["O", "2h", 0.5, 0.5, 0.1412], ["O", "2h", 0.5, 0.5, 0.3828], ["O", "4i", 0, 0.5, 0.2716]]}}, "values": {"formation_energy_eV_per_atom": -3.238, "energy_above_hull_meV_per_atom": 37, "cohesive_energy_eV_per_atom": 6.41, "band_gap_eV": 0.08, "gap_is_direct": false, "least_direct_gap_eV": 1.01, "density_g_per_cm3": 5.6, "volume_Å3_per_atom": 12.64, "magnetic_order": "antiferromagnetic", "kind_of_order_is_decided_in_this_method": true, "net_moment_μB_per_formula_unit": 0.0, "dimensions_of_bonding": 3, "is_polar": false, "nearest_neighbours_Å": {"Ti–O": 1.75, "Cu–O": 1.93, "La–O": 2.54, "Sr–O": 2.56}, "neighbours": {"Sr": "8 O (4 at 2.56 and 4 at 2.86 Å)", "La": "12 O (4 at 2.54, 4 at 2.73 and 4 at 2.89 Å) [LaO₁₂ cuboctahedron]", "Cu": "6 O (4 at 1.93 and 2 at 2.56 Å)", "Ti1": "6 O at 1.93 Å [TiO₆ octahedron]", "Ti2": "6 O (1 at 1.75, 4 at 1.97 and 1 at 2.29 Å) [TiO₆ octahedron, uneven bonds, angles 78 to 102°]", "O1": "2 Ti at 1.93 Å (180° apart) and 4 La at 2.89 Å", "O2": "2 Cu at 1.93 Å (180° apart) and 4 Sr at 2.56 Å", "O3": "1 Ti at 1.75 Å, 1 Cu at 2.56 Å and 4 Sr at 2.86 Å", "O4": "2 Ti at 1.93 and 2.29 Å (180° apart) and 4 La at 2.73 Å", "O5": "2 Ti at 1.97 Å (156° apart) and 2 La at 2.54 Å"}, "shortest_distances_of_other_pairs_Å": {"Sr–Cu": 3.21, "Sr–Sr": 3.39, "La–Ti": 3.42, "Sr–Ti": 3.77, "La–La": 3.85, "Cu–Cu": 3.85, "Ti–Ti": 3.85}, "lowest_mixture_of_other_formulas": [{"formula": "SrTiO3", "space_group": "I4/mcm", "share_of_atoms": 0.5, "formation_energy_eV_per_atom": -3.454, "structure_is_from": "the Materials Project"}, {"formula": "La2TiO5", "space_group": "Pnma", "share_of_atoms": 0.4, "formation_energy_eV_per_atom": -3.678, "structure_is_from": "the Materials Project"}, {"formula": "CuO", "space_group": "C2/c", "share_of_atoms": 0.1, "formation_energy_eV_per_atom": -0.771, "structure_is_from": "the Materials Project"}], "energy_above_that_mixture_meV_per_atom": 37}, "notes_on_the_results": {"notes": ["Through its 8 O, Sr shares faces with 5 Sr and 4 Cu, and corners with 8 Sr and 4 Ti. Through its 12 O, La shares faces with 5 La and 8 Ti, and corners with 8 La. Through its 6 O, Cu shares faces with 8 Sr, and corners with 4 Cu (Cu–O–Cu 180°) and 2 Ti. Through its 6 O, Ti1 shares faces with 8 La, and corners with 6 Ti (Ti–O–Ti 180°). Through its 6 O, Ti2 shares faces with 4 La, and corners with 4 Sr, 1 Cu and 5 Ti (Ti–O–Ti 156 to 180°).", "The formation energy is relative to fcc Sr (ferromagnetic in r²SCAN, unlike the real metal; the moments lower that metal by about 8 meV per Sr atom), double hcp La, fcc Cu, ω-Ti (lower in r²SCAN than its usual form) and O₂ molecules.", "Without a U, the gap in r²SCAN of a compound with moments on an open d shell can be several times too narrow."]}, "run_times": {"relaxation_and_ground_state": ["The learned potential PET-MAD, first guess at the structure, which DFT may not use (20 atoms): 14 s on 4 vCPUs (AMD EPYC).", "r²SCAN single point, 12 runs (20 atoms): from 13 s (72 k-points, light settings) to 65 s (72 k-points, spin-polarised, light settings) on 4 vCPUs (Intel Xeon), summing to 7.3 min.", "r²SCAN single point, 11 runs (spin-polarised): from 6 s (40 atoms, 36 k-points, light settings) to 36 s (40 atoms, 50 k-points, light settings) on 16 vCPUs, summing to 3.1 min.", "r²SCAN relaxation, 5 runs (spin-polarised): from 14 s (20 atoms, 196 k-points, 5 steps) to 38 s (40 atoms, 100 k-points, 5 steps) on 16 vCPUs, summing to 2.1 min.", "r²SCAN single point with band energies, 2 runs (40 atoms, 200 k-points, spin-polarised): 50 s (bands at 62 k-points) and 87 s (bands at 21 k-points) on 16 vCPUs.", "Together these used 2.5 vCPU-hours."]}}